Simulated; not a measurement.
{"formula": "BaMgO2", "space_group": "P3_121", "property": "refractive index and optical absorption", "method": {"name": "r²SCAN by independent particles, moved to HSE06's gap, without excitons, local fields, phonons or spin–orbit coupling", "program": "dft", "known_error": "In our tests on 54 crystals with direct gaps over 1.2 eV, it missed the refractive index measured below the gap by 3% on average, while Abbe numbers were about a quarter too high, and absorption near the edge was often only half the measured."}, "notes": ["The onsets rest on HSE06's gap, which is too narrow in such oxides, and leave out excitons, which lower a real edge and so take back some of that error: little of it in MgO, and more than all of it in cubic Li₂O.", "The remaining notes are on the crystal's structure and ground state.", "The gap in r²SCAN is typically 20 to 30% too narrow, by our tests."], "structure": {"cell": {"a": 5.901, "c": 6.753}, "sites": [["Ba", "3a", 0.3453, 0, "1/3"], ["Mg", "3b", 0.4248, 0, "5/6"], ["O", "6c", 0.1308, 0.702, 0.9599]], "relaxed_in": "r²SCAN", "starting_structure": "a calculated one from the Materials Project"}, "values": {"refractive_index_at_long_wavelengths": 1.8, "electronic_permittivity": 3.26, "refractive_index_at_589_nm": 1.84, "refractive_index_at_589_nm_by_polarisation": {"across c": 1.83, "along c": 1.84}, "birefringence_at_long_wavelengths": 0.01, "birefringence_at_589_nm": 0.012, "abbe_number": 37, "onset_of_direct_absorption_at_1_per_μm_eV": 4.89, "onset_above_band_gap_eV": 0.19, "onset_of_direct_absorption_at_10_per_μm_eV": 5.83, "direct_absorption_at_589_nm_per_μm": 0, "efficiency_of_an_ideal_solar_cell_0.5_μm_thick_by_direct_absorption_percent": 0.0}, "ground_state": {"method": "r²SCAN", "program": "dft", "energy_above_hull_meV_per_atom": 55, "magnetic_order": "none"}, "notes_on_the_results": {"notes": ["Every transition is moved up by 0.94 eV, which makes the least direct gap 4.82 eV, as in HSE06. The band gap in HSE06 is 4.71 eV, and without phonons nothing is absorbed between the two.", "The transition across r²SCAN's least direct gap, at Γ, is weak: its Kane energy 2|p|²/m is 0.89 eV, as a mean over polarisations (1.3 across c and 0.00 along c). That is summed over the 2 transitions within about 0.03 eV of the lowest. The first transition at that point whose mean Kane energy is 1 eV or more lies 0.08 eV higher.", "The polarisations' onsets lie close together: their spread, from where one reaches 1 per μm to where all do, is 0.02 eV.", "Up to 12 eV, the mean ε₂, smoothed, has a peak of 5.2 at 8.5 eV."]}, "run_times": {"this_property": ["HSE06 single point with band energies (12 atoms, 36 k-points, bands at 3 k-points): 13 s on 16 vCPUs (Intel Xeon 6975P-C).", "r²SCAN single point with independent-particle optics, 2 runs (12 atoms, 100 k-points): 16 s (1 k-point for the optics, 38 empty bands) and 4.2 min (57 empty bands) on 4 vCPUs (AMD EPYC).", "Together these used 22 vCPU-minutes."]}}